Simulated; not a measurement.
{"formula": "Zr5RhCu4", "space_group": "P4/mmm", "property": "relaxed structure and formation energy", "method": {"name": "r²SCAN", "program": "dft", "known_error": "On alloys and other crystals with few anions or none in our tests, it missed measured formation enthalpies by 0.05 eV per atom and volumes by 1.5% on average. Its competing phases and elements may have used any of our builds. Put on one zero, their energies agreed within 0.13 meV per atom in nine of ten, but about one magnetic run in fifty ended in another state."}, "notes": ["A learned potential took the relaxation's first steps, and DFT finished it. No distortion of lower symmetry was looked for, except any that an order of spins or orbitals brings, so the crystal may be unstable against one.", "The hull is built from a list of measured and predicted phases of these elements, in the same method. Most of those were relaxed by a learned potential and then loosely by DFT, which in a few left the potential's cell as it was.", "In our tests the cohesive energies of 22 transition metals missed by 0.4 eV per atom on average, and a compound carries its elements' errors in proportion.", "The states at the Fermi level are averaged over about 0.1 eV.", "A label such as Zr1 counts that element's sites, in the structure's order.", "The formation energy is relative to ω-Zr (lower in r²SCAN than its usual form), fcc Rh and fcc Cu.", "Our list of phases has no other structure of this formula, so none was compared.", "r²SCAN can give a metal moments that are too large, or that the real one lacks, and can choose the wrong order."], "caution": "Some of these results are doubtful; see the notes after them.", "structure": {"cell": {"a": 3.292, "c": 16.06}, "sites": [["Zr", "1a", 0, 0, 0], ["Zr", "2g", 0, 0, 0.2007], ["Zr", "2g", 0, 0, 0.3998], ["Rh", "1d", 0.5, 0.5, 0.5], ["Cu", "2h", 0.5, 0.5, 0.0991], ["Cu", "2h", 0.5, 0.5, 0.3015]], "relaxed_in": "r²SCAN", "before_relaxation": {"source": "a calculated one from the Alexandria database", "space_group": "P4/mmm", "cell": {"a": 3.305, "c": 16.201}, "sites": [["Zr", "1a", 0, 0, 0], ["Zr", "2g", 0, 0, 0.2009], ["Zr", "2g", 0, 0, 0.4001], ["Rh", "1d", 0.5, 0.5, 0.5], ["Cu", "2h", 0.5, 0.5, 0.1004], ["Cu", "2h", 0.5, 0.5, 0.2989]]}}, "values": {"formation_energy_eV_per_atom": -0.254, "energy_above_hull_meV_per_atom": 59, "cohesive_energy_eV_per_atom": 5.2, "band_gap_eV": 0.0, "states_at_fermi_level_per_eV_per_atom": 0.67, "unenhanced_sommerfeld_coefficient_mJ_per_K2_per_mol_of_atoms": 1.58, "density_g_per_cm3": 7.76, "volume_Å3_per_atom": 17.4, "magnetic_order": "antiferromagnetic", "kind_of_order_is_decided_in_this_method": false, "net_moment_μB_per_formula_unit": 0.0, "dimensions_of_bonding": 3, "is_polar": false, "nearest_neighbours_Å": {"Zr–Cu": 2.81, "Zr–Rh": 2.83}, "neighbours": {"Zr1": "8 Cu at 2.82 Å and 6 Zr (2 at 3.22 and 4 at 3.29 Å)", "Zr2": "8 Cu at 2.84 Å and 6 Zr (1 at 3.20, 1 at 3.22 and 4 at 3.29 Å)", "Zr3": "4 Cu at 2.81 Å, 4 Rh at 2.83 Å and 6 Zr (1 at 3.20, 1 at 3.22 and 4 at 3.29 Å)", "Rh": "8 Zr at 2.83 Å, 2 Cu at 3.19 Å and 4 Rh at 3.29 Å", "Cu1": "8 Zr (4 at 2.82 and 4 at 2.84 Å) and 6 Cu (1 at 3.18, 1 at 3.25 and 4 at 3.29 Å)", "Cu2": "8 Zr (4 at 2.81 and 4 at 2.84 Å), 1 Rh at 3.19 Å and 5 Cu (1 at 3.25 and 4 at 3.29 Å)"}, "lowest_mixture_of_other_formulas": [{"formula": "Zr7Cu10", "space_group": "Cmce", "share_of_atoms": 0.51, "formation_energy_eV_per_atom": -0.183, "structure_is_from": "the Materials Project"}, {"formula": "Zr4RhCu", "space_group": "P4/nbm", "share_of_atoms": 0.27, "formation_energy_eV_per_atom": -0.377, "structure_is_from": "our own calculations"}, {"formula": "Zr2RhCu", "space_group": "P2_1/m", "share_of_atoms": 0.22, "formation_energy_eV_per_atom": -0.532, "structure_is_from": "Alexandria"}], "energy_above_that_mixture_meV_per_atom": 59}, "notes_on_the_results": {"notes": ["The magnetic order is undecided, since the lowest states are too close to rank with confidence."]}, "run_times": {"relaxation_and_ground_state": ["The learned potential PET-MAD, first guess at the structure, which DFT may not use (10 atoms): 11 s on 4 vCPUs (Intel Xeon).", "r²SCAN single point, 7 runs (10 atoms): from 12 s (288 k-points, light settings) to 46 s (484 k-points, spin-polarised) on 4 vCPUs (AMD EPYC), summing to 3.5 min.", "r²SCAN single point, 5 runs (spin-polarised): from 16 s (20 atoms, 144 k-points, light settings) to 71 s (40 atoms, 108 k-points, light settings) on 16 vCPUs (AMD EPYC), summing to 3.0 min.", "r²SCAN relaxation, 3 runs (spin-polarised): from 21 s (10 atoms, 484 k-points, 4 steps) to 55 s (20 atoms, 242 k-points, 4 steps) on 16 vCPUs (AMD EPYC), summing to 1.8 min.", "r²SCAN single point, 7 runs (20 atoms, 144 k-points, spin-polarised, light settings): 43 s to 2.6 min each on 16 vCPUs (AMD EPYC), summing to 10 min.", "r²SCAN single point with band energies (20 atoms, 242 k-points, bands at 108 k-points, spin-polarised): 61 s on 16 vCPUs (AMD EPYC).", "Together these used 4.6 vCPU-hours."]}}